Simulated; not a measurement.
{"material": "amorphous Ti₅₃Ga₃₀Si₁₇ oxide", "nominal_atomic_percent": {"Ga": 10.53, "O": 64.91, "Si": 5.96, "Ti": 18.6}, "how_its_cells_were_made": "The learned potential PET-MAD-S 1.6 cooled 6 melts of about 98 atoms (starting temperature 3100 to 3600 K) at 68 to 78 K/ps, with its pressure corrected to DFT's, to 45% of their starting temperature, and then to 300 K in a few ps. VASP, in r²SCAN+rVV10 without spin, then relaxed each glass's atoms and volume at 0 K. Springs kept the hot anions from pairing. So fast a quench leaves more disorder than a real glass has, and the composition may really crystallise or unmix.", "cells": 6, "density": {"method": "The volume that VASP's r²SCAN+rVV10 gave after the learned potential's quench.", "known_error": "It was 4% from the measured density (root mean square) in 45 oxide glasses and dense films.", "g_per_cm3": 3.86}, "thermal_conductivity": {"method": "Calculated by the harmonic theory of Allen and Feldman, in r²SCAN+rVV10 without spin, by our plane-wave PAW DFT code. That relaxed each cell's atoms again at its volume, to 0.003 eV/Å, and found its force constants by perturbation theory, at 500 eV and Γ. They were interpolated to 4×4×4 wavevectors, with the long-ranged forces of the Born charges. A mode's diffusivity sums its couplings to the others by the heat flux, and we gave that sum's delta function a Gaussian's standard deviation of 1.2 to 1.3 meV, which is four spacings of the lower half of the modes. The modes have Bose–Einstein statistics, and the structure is frozen at every temperature. Anharmonicity, the long free paths of sound waves, any electrons' heat and a film's interfaces are left out.", "known_error": "It usually reads low, and it failed its check on films. For about 55 bulk oxide glasses at room temperature, it gave a median 0.8 of the measured value, and 0.65 to 1.1 for eight in ten. About a quarter of those were measured as diffusivities, which we multiplied by our own heat capacities. For 19 oxide and nitride films the median was 0.8 too, but that range was 0.5 to 1.6, and it predicted the changes between one laboratory's films no better than assuming none. In–Zn and In–Ga–Zn oxides read 0.45 to 0.75, and no oxide of Hf or Zr could be checked. Other temperatures are nearly unchecked, and the cold values can be much lower still, as Si₃N₄'s was at 100 K.", "numerical_tests": "In tests on three to fourteen oxide cells each, other k-points, a higher cutoff or HSE06 moved the value at 300 K by under 2%. Twice the atoms moved Al₂O₃'s by 2%, and SiO₂'s by −1 ± 8%. VASP's force constants, with our own sum, agreed within 3% in two cells.", "cautions": ["Some of these results are doubtful; see the notes after them."], "at_300_k_w_per_m_k": 0.944, "its_standard_error_over_the_cells": 0.02, "by_cell_at_300_k_w_per_m_k": {"1": 0.907, "2": 0.886, "3": 0.96, "4": 0.957, "5": 0.984, "6": 0.972}, "thermal_diffusivity_at_300_k_mm2_per_s": 0.395, "by_temperature_w_per_m_k": {"100 K": 0.459, "150 K": 0.645, "200 K": 0.778, "250 K": 0.874, "300 K": 0.944, "400 K": 1.04, "500 K": 1.09, "600 K": 1.12}, "notes_on_the_results": {"cautions": ["In cell 1, some interpolated modes away from Γ are imaginary, and are left out."]}}, "minimum_thermal_conductivity": {"method": "Cahill and Pohl's formula, for comparison, with the speeds of sound from Voigt's averages of VASP's r²SCAN+rVV10 elastic constants. For those a learned potential proposed how the ions follow a strain.", "known_error": "For about 75 oxides and nitrides, the value at 300 K was a median 1.0 times the measured one, and 0.7 to 1.6 for eight in ten. Such cells' Young's moduli average about a fifth under the measured ones, so the speeds are probably a tenth low.", "longitudinal_and_transverse_speeds_km_per_s": [5.93, 3.14], "at_300_k_w_per_m_k": 1.1, "at_high_temperature_w_per_m_k": 1.3}, "thermodynamics": {"method": "Our harmonic sums over the same r²SCAN+rVV10 modes of our DFT code, at constant volume.", "known_error": "They weren't checked against measurements. They leave out anharmonicity, expansion, the glass transition and the configurational entropy.", "heat_capacity_j_per_g_k": {"100 K": 0.233, "150 K": 0.366, "200 K": 0.472, "250 K": 0.555, "300 K": 0.619, "400 K": 0.705, "500 K": 0.757, "600 K": 0.79}, "vibrational_entropy_at_300_k_j_per_k_and_mole_of_atoms": 17.2, "zero_point_energy_mev_per_atom": 79.5}, "vibrations": {"method": "Our sums over the same harmonic r²SCAN+rVV10 modes and Allen–Feldman diffusivities of our DFT code, with the cells pooled. A participation ratio is 1 where all atoms share a mode's energy equally.", "known_error": "They weren't checked against measurements. In four cells of various glasses, VASP's wavenumbers agreed within about 5 cm⁻¹ (root mean square). So small a cell describes the lowest band poorly, and overstates a localised mode's participation ratio.", "columns": ["per cent of the modes", "their mean diffusivity in mm²/s", "per cent of the conductivity at 300 K", "their mean participation ratio at Γ", "per cent of the infrared intensity at Γ, by the Born charges of every cell"], "by_wavenumber_per_cm": {"0 to 100": [6.0, 0.772, 16.5, 0.31, 0.9], "100 to 200": [16.2, 0.494, 27.6, 0.41, 4.0], "200 to 300": [16.6, 0.403, 21.6, 0.45, 9.2], "300 to 400": [14.2, 0.332, 13.5, 0.42, 13.5], "400 to 500": [11.6, 0.266, 7.7, 0.36, 14.8], "500 to 600": [10.7, 0.25, 5.6, 0.31, 17.7], "600 to 700": [8.1, 0.266, 3.7, 0.27, 11.4], "700 to 800": [5.5, 0.262, 2.0, 0.18, 9.0], "800 to 900": [4.7, 0.221, 1.1, 0.14, 8.1], "900 to 1000": [3.6, 0.202, 0.6, 0.1, 5.6], "1000 to 1100": [2.5, 0.169, 0.3, 0.07, 4.9], "1100 to 1200": [0.4, 0.055, 0.0, 0.02, 0.9]}}, "dielectric_response": {"method": "Perturbation theory in r²SCAN+rVV10 by our DFT code, on a shifted 2×2×2 mesh, with the ions' part from the harmonic modes at Γ. One soft mode can dominate that part in a cell, so these are medians over every cell.", "known_error": "These weren't themselves checked against measurements. In 356 oxide cells both constants were a median 2% above those of a method in VASP, whose static constant erred by about 25% against measured oxides. That one was 1.6 to 1.8 times too high for five of nine films with much La or Zr, and only 0.4 to 0.6 of the four highest measured constants, those of Nb₂O₅, SrTa₂O₆, LaLuO₃ and a bismuth borate.", "electronic_dielectric_constant": 4.13, "static_dielectric_constant": 18.5, "mean_born_charges_e": {"Ga": 3.27, "O": -2.21, "Si": 3.79, "Ti": 4.69}}, "run_times": ["r²SCAN+rVV10 relaxation, perturbation theory with a field and Allen–Feldman sums in our DFT code, 6 runs (97 to 102 atoms): 450 to 584 s each on 16 vCPUs (AMD EPYC)."]}